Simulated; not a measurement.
{"material": "amorphous SiO₂/largely crystalline HfO₂ with an oxide layer of 50% Ga and 50% Sr", "family": "dipole layers between amorphous silica and largely crystalline hafnia", "design": {"dopant": "Sr", "codopant": "Ga", "share": 50}, "added_cations_1e14_per_cm2": {"Ga": 3.63, "Sr": 3.63}, "method": "Learned potentials made this structure. NEP89 quenched the two films, and PET-MAD relaxed them, and then, with every mass set to 25 u, melted the middle of the stack at 5000 K, held it at 3200 K for 4.5 ps, cooled it to 1400 K in 9 ps and then to 100 K, and relaxed it. r²SCAN at 500 eV (PAW, Γ point, dipole correction) then relaxed it for up to 12 steps, towards 0.12 eV/Å. Atoms tagged 0 stayed where the potentials put them, and those tagged 2 moved as one body. The undoped stacks' and crystalline oxides' values were calculated beforehand in the DFT code, with the same PAW files. A threshold shift is the vacuum step of a blank, which is the same stack with a layer of HfO₂, less this stack's.", "check_against_measurements": "This method missed its check: for six elements, differences between mean shifts were 0.32 V off, where 0.25 was allowed and predicting no change gives 0.44. That supports a large change's direction, and not its size. The other quantities are unchecked. No measured shift was compared for Ga. Measured with Sr alone, in other stacks: the most negative of five caps of unknown dose (Kirsch et al., Applied Physics Letters, 2008), whose shifts were 0.25 to 0.6 V in size (Sivasubramani et al., VLSI Symposium 2007).", "limits": "There is no silicon channel, gate metal or fixed charge, and the layer was put at the interface by hand. The potentials have no explicit long-range electrostatics. PET-MAD's energies favour large dipoles more than r²SCAN's do, so it probably exaggerates differences between layers. The slab's free faces can set its gap. The melt's height is fixed by an assumed volume for each oxide, which the added thickness mostly repeats.", "note": "This is one small glass. Its step scatters from glass to glass by 0.6 to 1.2 V, depending on the layer, so only the mean of many is a prediction. A state's shares are as the DFT code divides it among the atoms, and another division would give other shares.", "zero_of_the_shifts": "The blank only adds HfO₂ to HfO₂, which should shift nothing, yet its vacuum step lies 0.26 ± 0.05 V from that of the stack with no layer, for an unknown cause. So the zero of these shifts is unsure by about that much, and those from the blank were mostly more negative than the measured ones.", "threshold_shift_of_all_cells_V": {"mean": -0.615, "standard_error": 0.08, "cells": 128, "mean_from_the_stack_with_no_layer": -0.35}, "r2SCAN": {"vacuum_step_hafnia_less_silica_eV": -1.331, "slab_gap_eV": 3.9, "highest_filled_state_shares": {"O": 0.95, "Si": 0.0, "Hf": 0.02, "Ga": 0.02, "Sr": 0.01}, "lowest_empty_state_shares": {"O": 0.58, "Si": 0.01, "Hf": 0.17, "Ga": 0.17, "Sr": 0.06}, "threshold_shift_V": -0.189, "largest_force_left_eV_per_angstrom": 0.108, "dopants": {"Ga": {"effective_coordination_number": 3.73, "oxygen_bond_angstrom": 1.85, "share_of_its_oxygens_on_Si": 0.23, "share_of_its_oxygens_on_Hf": 0.62}, "Sr": {"effective_coordination_number": 5.31, "oxygen_bond_angstrom": 2.503, "share_of_its_oxygens_on_Si": 0.4, "share_of_its_oxygens_on_Hf": 0.5}}, "Si_O_Si_bridges": 46, "oxygens_on_one_Si": 5, "O_O_bonds": 0}, "structure_from_the_learned_potentials": {"cell_angstrom": [10.5, 10.5, 29.0], "elements": "O Si O Si O O O Si O O Si Si O O Si Si O Si O Si O O O O O O Si O O Si Si O Si O O O O O O O O O Si O Si Si Si Si O O O O O O O O Si Si O O O O Si Si O O Si O O O O Si O O Hf O Hf O O O O O O O Hf Hf O Hf O O O O O O O O O O O Hf O Hf O O O Hf Hf O Hf O Hf O O O O Hf O O O O O Hf Hf Hf O Hf O Hf O O O O O Hf Hf O Hf Hf Hf O Hf O Hf O Ga O O Sr O O O Ga O Ga Sr O O O Sr Ga Sr O", "tags": "100110101110011100010110001110011100100000011001011110001000101100111110121121111111111222122111222222212111222122212121222111112221211222211122111111111111111111", "positions_angstrom": [[4.949, 2.442, 16.26], [8.084, 5.656, 6.644], [2.458, 1.23, 7.84], [1.59, 0.666, 12.208], [3.987, 5.743, 9.841], [4.621, 7.228, 5.549], [2.601, 3.253, 9.835], [8.967, 0.831, 7.228], [3.87, 7.236, 12.321], [5.538, 8.018, 10.312], [3.482, 4.392, 10.599], [7.81, 8.662, 6.845], [7.625, 8.585, 8.478], [8.302, 6.952, 10.523], [2.355, 6.602, 12.152], [6.538, 9.14, 9.628], [8.011, 5.58, 8.272], [2.859, 3.557, 5.811], [8.404, 7.239, 6.317], [8.109, 7.02, 12.123], [5.014, 1.647, 7.286], [7.082, 9.88, 10.975], [7.344, 3.509, 11.704], [6.356, 9.006, 6.213], [0.539, 3.223, 8.008], [4.599, 8.04, 8.012], [6.037, 2.765, 11.135], [9.33, 4.569, 10.466], [6.542, 7.049, 12.513], [5.016, 5.669, 5.963], [3.93, 6.607, 8.438], [5.827, 1.39, 11.923], [1.233, 7.395, 9.277], [2.587, 4.98, 11.825], [9.648, 1.973, 6.279], [4.716, 5.544, 7.541], [1.116, 0.726, 10.603], [10.43, 6.488, 8.996], [6.643, 5.344, 5.879], [5.637, 10.237, 8.802], [2.336, 6.854, 8.196], [2.965, 3.714, 7.422], [6.07, 1.26, 8.433], [8.644, 5.639, 12.745], [5.278, 7.85, 11.903], [10.417, 3.417, 6.49], [4.815, 8.59, 6.483], [9.39, 9.719, 12.364], [9.85, 0.458, 8.522], [9.614, 9.634, 10.777], [8.186, 0.146, 13.013], [9.733, 3.43, 13.031], [1.689, 7.235, 10.819], [3.967, 4.629, 5.216], [7.546, 1.38, 7.786], [0.984, 8.976, 9.088], [6.584, 0.08, 12.529], [3.644, 0.997, 6.698], [3.87, 9.921, 6.268], [9.304, 4.615, 6.259], [4.726, 3.698, 11.392], [1.226, 3.705, 5.507], [9.024, 5.869, 9.527], [8.817, 4.163, 11.984], [8.76, 9.914, 6.44], [3.258, 1.998, 5.451], [0.174, 10.236, 9.709], [5.396, 9.31, 12.682], [6.054, 2.402, 9.569], [8.075, 2.397, 15.93], [9.001, 8.188, 12.835], [2.073, 2.758, 8.374], [10.005, 10.471, 18.0], [3.211, 9.036, 21.962], [8.166, 4.055, 17.224], [7.926, 5.332, 15.709], [1.459, 7.922, 22.248], [6.707, 8.047, 18.224], [5.032, 5.046, 19.974], [1.114, 5.173, 19.097], [9.903, 7.68, 18.07], [6.21, 5.31, 17.69], [3.147, 2.683, 18.242], [3.63, 7.615, 17.572], [2.88, 1.26, 19.734], [10.124, 6.381, 19.578], [4.89, 7.606, 20.099], [10.21, 0.009, 23.351], [8.458, 4.107, 23.777], [4.957, 4.106, 23.784], [1.527, 6.616, 13.48], [8.461, 1.301, 23.726], [1.462, 9.361, 23.775], [10.132, 3.915, 17.003], [7.272, 0.25, 17.871], [1.265, 2.46, 20.024], [10.209, 9.036, 21.962], [8.458, 9.358, 23.777], [4.959, 6.549, 23.727], [3.211, 5.256, 23.353], [10.206, 1.259, 21.766], [3.211, 0.006, 23.354], [1.456, 6.55, 23.72], [8.596, 2.424, 20.084], [1.455, 1.302, 23.723], [10.235, 0.994, 19.731], [6.672, 6.432, 19.523], [2.944, 10.401, 15.087], [6.71, 0.007, 23.353], [3.212, 3.787, 21.962], [8.458, 2.671, 22.251], [8.376, 7.661, 20.149], [6.705, 3.788, 21.963], [3.211, 1.26, 21.771], [4.96, 9.357, 23.78], [1.583, 3.999, 17.495], [6.704, 6.51, 21.771], [4.612, 5.31, 15.275], [6.707, 9.038, 21.961], [1.375, 10.419, 20.032], [10.209, 6.509, 21.767], [8.458, 7.922, 22.251], [6.708, 5.256, 23.355], [6.494, 1.193, 16.095], [1.591, 7.528, 20.057], [8.473, 9.131, 18.542], [8.455, 5.284, 19.05], [3.378, 1.177, 16.533], [1.462, 4.108, 23.777], [3.21, 6.51, 21.769], [4.963, 1.3, 23.729], [1.878, 2.492, 16.008], [8.461, 6.548, 23.721], [7.014, 1.337, 19.616], [4.948, 3.733, 18.474], [10.21, 3.785, 21.962], [4.959, 7.92, 22.252], [1.461, 2.671, 22.249], [10.21, 5.256, 23.35], [5.088, 10.322, 16.676], [3.321, 6.458, 19.638], [5.944, 0.511, 14.178], [4.958, 2.669, 22.253], [6.708, 1.262, 21.769], [5.272, 8.572, 17.099], [6.76, 2.809, 18.195], [2.941, 10.282, 12.268], [2.981, 3.841, 14.03], [5.849, 7.759, 15.593], [3.437, 5.113, 17.991], [0.259, 10.365, 12.98], [3.454, 6.156, 16.385], [3.105, 0.11, 18.161], [4.068, 10.246, 13.706], [1.456, 8.96, 18.008], [4.992, 2.128, 19.994], [1.747, 2.022, 13.015], [8.457, 10.354, 20.118], [10.281, 1.841, 14.68], [6.244, 6.024, 15.823], [10.182, 5.78, 14.721], [1.818, 5.365, 16.011]]}, "structure_after_r2SCAN": {"cell_angstrom": [10.5, 10.5, 29.0], "elements": "O Si O Si O O O Si O O Si Si O O Si Si O Si O Si O O O O O O Si O O Si Si O Si O O O O O O O O O Si O Si Si Si Si O O O O O O O O Si Si O O O O Si Si O O Si O O O O Si O O Hf O Hf O O O O O O O Hf Hf O Hf O O O O O O O O O O O Hf O Hf O O O Hf Hf O Hf O Hf O O O O Hf O O O O O Hf Hf Hf O Hf O Hf O O O O O Hf Hf O Hf Hf Hf O Hf O Hf O Ga O O Sr O O O Ga O Ga Sr O O O Sr Ga Sr O", "tags": "100110101110011100010110001110011100100000011001011110001000101100111110121121111111111222122111222222212111222122212121222111112221211222211122111111111111111111", "positions_angstrom": [[4.726, 2.117, 16.122], [8.084, 5.656, 6.644], [2.458, 1.23, 7.84], [1.568, 0.473, 12.142], [3.977, 5.722, 9.84], [4.621, 7.228, 5.549], [2.59, 3.243, 9.839], [8.967, 0.831, 7.228], [3.837, 7.187, 12.292], [5.565, 7.946, 10.26], [3.46, 4.386, 10.608], [7.81, 8.662, 6.845], [7.625, 8.585, 8.478], [8.291, 6.901, 10.507], [2.304, 6.574, 12.176], [6.526, 9.121, 9.608], [8.011, 5.58, 8.272], [2.859, 3.557, 5.811], [8.404, 7.239, 6.317], [8.06, 6.91, 12.094], [5.014, 1.647, 7.286], [7.066, 9.867, 10.944], [7.326, 3.48, 11.668], [6.356, 9.006, 6.213], [0.539, 3.223, 8.008], [4.599, 8.04, 8.012], [6.012, 2.728, 11.144], [9.334, 4.517, 10.409], [6.484, 6.853, 12.438], [5.016, 5.669, 5.963], [3.93, 6.607, 8.438], [5.824, 1.362, 11.951], [1.232, 7.393, 9.279], [2.554, 4.95, 11.842], [9.648, 1.973, 6.279], [4.716, 5.544, 7.541], [1.049, 0.685, 10.584], [10.43, 6.488, 8.996], [6.643, 5.344, 5.879], [5.637, 10.237, 8.802], [2.336, 6.854, 8.196], [2.965, 3.714, 7.422], [6.07, 1.26, 8.433], [8.643, 5.549, 12.702], [5.263, 7.715, 11.835], [10.417, 3.417, 6.49], [4.815, 8.59, 6.483], [9.337, 9.604, 12.305], [9.85, 0.458, 8.522], [9.561, 9.541, 10.719], [8.181, 0.085, 12.97], [9.76, 3.349, 12.932], [1.668, 7.198, 10.819], [3.967, 4.629, 5.216], [7.546, 1.38, 7.786], [0.984, 8.976, 9.088], [6.563, 0.006, 12.498], [3.644, 0.997, 6.698], [3.87, 9.921, 6.268], [9.304, 4.615, 6.259], [4.689, 3.656, 11.411], [1.226, 3.705, 5.507], [9.035, 5.846, 9.512], [8.819, 4.093, 11.916], [8.76, 9.914, 6.44], [3.258, 1.998, 5.451], [0.129, 10.195, 9.693], [5.419, 9.177, 12.582], [6.021, 2.385, 9.577], [7.974, 2.034, 15.756], [8.883, 8.113, 12.813], [2.073, 2.758, 8.374], [9.844, 9.875, 17.795], [3.01, 8.429, 21.744], [8.009, 3.669, 17.026], [7.833, 4.993, 15.545], [1.258, 7.315, 22.03], [6.49, 7.572, 18.072], [4.84, 4.494, 19.752], [1.072, 4.66, 18.967], [9.729, 7.066, 17.83], [6.074, 4.827, 17.474], [2.943, 2.239, 18.105], [3.487, 7.21, 17.29], [2.682, 0.734, 19.515], [9.953, 5.792, 19.362], [4.672, 7.045, 19.892], [10.009, -0.598, 23.132], [8.257, 3.5, 23.558], [4.756, 3.499, 23.566], [1.45, 6.663, 13.483], [8.26, 0.694, 23.507], [1.261, 8.754, 23.556], [9.991, 3.674, 16.837], [7.188, -0.259, 17.646], [1.052, 1.886, 19.824], [10.008, 8.43, 21.743], [8.257, 8.752, 23.558], [4.758, 5.942, 23.509], [3.01, 4.649, 23.134], [10.005, 0.652, 21.548], [3.01, -0.601, 23.135], [1.255, 5.943, 23.501], [8.407, 1.848, 19.866], [1.254, 0.695, 23.505], [10.063, 0.402, 19.524], [6.457, 5.91, 19.319], [2.866, 9.991, 14.882], [6.509, -0.6, 23.135], [3.011, 3.18, 21.744], [8.257, 2.064, 22.032], [8.217, 7.085, 19.925], [6.504, 3.18, 21.745], [3.01, 0.653, 21.552], [4.759, 8.75, 23.562], [1.458, 3.574, 17.256], [6.503, 5.903, 21.553], [4.559, 5.041, 15.02], [6.506, 8.431, 21.742], [1.202, 9.85, 19.834], [10.008, 5.902, 21.548], [8.257, 7.315, 22.032], [6.507, 4.648, 23.136], [6.365, 0.894, 16.066], [1.388, 6.992, 19.852], [8.309, 8.56, 18.327], [8.265, 4.718, 18.902], [3.189, 0.763, 16.335], [1.261, 3.501, 23.558], [3.01, 5.903, 21.551], [4.762, 0.693, 23.511], [1.659, 2.043, 15.878], [8.26, 5.941, 23.502], [6.843, 0.773, 19.401], [4.777, 3.204, 18.232], [10.009, 3.178, 21.743], [4.758, 7.312, 22.034], [1.26, 2.064, 22.031], [10.009, 4.649, 23.132], [4.934, 9.993, 16.603], [3.092, 5.881, 19.44], [5.882, 0.311, 14.122], [4.757, 2.062, 22.035], [6.507, 0.654, 21.551], [5.115, 8.205, 16.901], [6.593, 2.261, 17.941], [2.924, 10.102, 12.094], [3.062, 3.488, 13.858], [5.862, 7.471, 15.426], [3.32, 4.658, 17.708], [0.248, 10.162, 12.907], [3.34, 5.761, 16.141], [2.792, -0.345, 17.886], [4.022, 9.987, 13.543], [1.28, 8.405, 17.788], [4.817, 1.549, 19.754], [1.732, 1.796, 12.985], [8.27, 9.766, 19.909], [10.113, 1.629, 14.497], [6.166, 5.711, 15.632], [10.132, 5.548, 14.672], [1.748, 4.9, 15.738]]}, "run_times": ["melt and quench of 2 cells with the learned potential PET-MAD, 64 runs (162 atoms): 2,303 to 5,479 s each on 4 vCPUs (AMD EPYC, Intel Xeon).", "r²SCAN relaxation, 128 runs (162 atoms): 106 to 926 s each on 16 vCPUs (AMD EPYC, Intel Xeon).", "HSE06 single point, 4 runs (162 atoms): 407 to 569 s each on 16 vCPUs (AMD EPYC)."]}